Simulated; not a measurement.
{"formula": "RbBiCr4O14", "space_group": "P2_1/c", "property": "point defect", "of": {"defect": "Pb on Bi's site"}, "method": {"name": "HSE06 supercell at one k-point, with the atoms held where r²SCAN left them after a search in PBEsol, and corrected for its size", "program": "VASP 6.6.1, with our DFT code for the band gap and the permittivities, and pydefect 0.10.1 for the correction"}, "notes": ["Charges from +1 to −1 were calculated, in a supercell of 160 atoms whose images lie 12.0 Å apart. There, at one mean-value k-point, away from Γ, VASP relaxed nine defect structures with PBEsol, and then, with r²SCAN, the best at each charge that the defect held. A relaxation stops, often at its first step in the second functional, once it is predicted to gain under 4 meV more in the first or 8 meV in the second, and that gain is counted. One that runs out of steps may have up to 50 meV left. The size correction (after Kumagai and Oba) uses a static permittivity of 8 to 22 by axis.", "Spin–orbit coupling is left out, and could move a level in the 6p shell of Pb by half an eV or more, though hardly one in its 6s shell.", "Only the nearest neighbours are listed, so longer bonds may be left out.", "In such a compound of Bi and Cr, HSE06's gap may be too wide as well as too narrow, and the levels' depths err with it."], "structure": {"cell": {"a": 8.88, "b": 17.04, "c": 8.3, "beta": 91.71}, "sites": [["Rb", "4e", -0.0029, 0.1234, 0.2639], ["Bi", "4e", 0.4913, 0.1245, 0.2911], ["Cr", "4e", 0.2341, 0.0518, 0.6315], ["Cr", "4e", 0.2695, 0.7033, 0.8377], ["Cr", "4e", 0.2846, 0.1845, 0.9159], ["Cr", "4e", 0.2984, 0.5589, 0.5871], ["O", "4e", 0.0566, 0.0476, 0.6387], ["O", "4e", 0.1267, 0.7066, 0.9466], ["O", "4e", 0.126, 0.2217, 0.8736], ["O", "4e", 0.1637, 0.5176, 0.4907], ["O", "4e", 0.2243, 0.6444, 0.6706], ["O", "4e", 0.2794, 0.1, 0.4705], ["O", "4e", 0.3035, 0.5369, 0.1335], ["O", "4e", 0.2933, 0.1607, 0.1086], ["O", "4e", 0.308, 0.7071, 0.2755], ["O", "4e", 0.3096, 0.1007, 0.7994], ["O", "4e", 0.3663, 0.5016, 0.7269], ["O", "4e", 0.4099, 0.6643, 0.9348], ["O", "4e", 0.4172, 0.2449, 0.8711], ["O", "4e", 0.4299, 0.5839, 0.4642]], "relaxed_in": "r²SCAN", "starting_structure": "a measured one from the Crystallography Open Database"}, "values": {"host_band_gap_eV": 3.42, "stable_charges": [1, -1], "transition_levels": [{"charges": "+1/-1", "above_valence_band_eV": 1.24, "below_conduction_band_eV": 2.19}]}, "ground_state": {"method": "r²SCAN", "program": "our DFT code", "energy_above_hull_meV_per_atom": 1, "magnetic_order": "none"}, "notes_on_the_results": {"notes": ["VASP then ran HSE06 on four of the defect's structures and on the perfect cell, with the atoms held. Those are the states that were stable in r²SCAN or might become so, and the hybrid hasn't tested any other charge. The valence-band top is the perfect cell's highest level, moved by r²SCAN's step from its k-point to the true top, and the gap of 3.4 eV is HSE06's by our DFT code. These values leave out spin–orbit coupling, which narrows the ground state's gap by 0.06 eV.", "As the Fermi level rises through the gap, the defect's charge goes from +1 to −1. (+1/−1) lies 1.24 eV above the valence-band top and 2.19 eV below the conduction-band bottom. It takes more than one electron at once (negative U), and there the charge 0 lies 0.24 eV higher.", "Counting from the valence-band top, the study from r²SCAN's energies, in the same gap, has (+1/−1) at 1.31 eV.", "At a charge of −1, it has 8 O at 2.49 to 2.58 Å, where Bi had 8 O at 2.35 to 2.51 Å. At a charge of +1, it has 8 O at 2.24 to 2.34 Å, where Bi had 8 O at 2.35 to 2.51 Å.", "The remaining notes are on the crystal's structure and ground state.", "Without spin–orbit coupling, a wide gap in r²SCAN of an oxide of Bi is typically within about 10% of the measured edge of absorption."], "on_the_method": {"known_error": "Only two deep acceptors' levels were checked, which were 0.06 and 0.13 eV deeper than measured."}}, "run_times": {"this_property": ["Our DFT code, r²SCAN single point (80 atoms, 8 k-points): 13 s on 16 vCPUs (AMD EPYC).", "Our DFT code, HSE06 single point with band energies (80 atoms, 4 k-points, bands at 3 k-points): 6.7 min on 32 vCPUs (AMD EPYC).", "Our DFT code, r²SCAN single point with band energies (80 atoms, 16 k-points, bands at 4 k-points): 65 s on 16 vCPUs (Intel Xeon).", "Our DFT code, r²SCAN DFPT Γ-point phonons, permittivity and Born charges with their ground state (80 atoms, 18 k-points, further k-points of its own for the field's response): 21 min on 16 vCPUs (AMD EPYC).", "pydefect, finite-size charge corrections, 17 runs: 2 to 5 s each on 4 vCPUs, summing to 45 s.", "Its runs, timed or not, include those on the perfect crystal, and the semilocal search for the defect's structures."]}}